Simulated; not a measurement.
{"series": "Knocking atoms off hydroxylated monoclinic HfO₂(-111), with 2.3 terminal OH and 2.3 bridging OH per nm², then modified (OH replaced by Cl: 1 in the cell, or 0.8 per nm²), along the normal", "what_changes": "the kicked atoms", "about": "These values are gathered from the members' own records, and the series may have further members that aren't given here. A pair of members is compared in the methods that have both. The methods disagree on it if two put it in opposite orders, each by more than any stated margin, and it's otherwise too close to tell if one is within that margin. Signs are counted likewise. A percentage is null where the mean size is within the margin. Agreement between methods doesn't show that they're right.", "quantities": [{"quantity": "the least kick that takes it off, in eV", "methods_and_checks": ["Molecular dynamics in r²SCAN in VASP, on few k-points, with each threshold found to within 3%. Where surfaces are compared, each has one site, chosen for its few bonds to the host, and beside a foreign atom if any is. It needn't be the easiest site. A group's atoms all get the same velocity, and the threshold for a recoil of just one of them could be quite different. A sample was searched again in other functionals. Three thresholds in r²SCAN were checked against electron-beam damage. A threshold's largest part is the energy to free an atom, which was checked by 24 elements' cohesive energies, without zero-point or spin–orbit terms. In r²SCAN those are a mean of 0.36 eV (6%) off, and the differences between elements 0.51 eV (25%), of which 94% have the right sign. The three thresholds meet the marks that were set beforehand, and those differences miss theirs, of 20%. Neither check has a surface of this sort, so it's unchecked."], "members": [{"member": "Cl from atom 123, with 3 bonds to Hf", "note": "Its own record lists doubts.", "r²SCAN": 6.1}, {"member": "Hf from atom 105, with 7 bonds to Cl and O", "note": "HfClO(OH) leaves. Its own record lists doubts.", "r²SCAN": 23.1}, {"member": "HfCl from atom 105, with 8 bonds to Hf and O", "note": "HfClO(OH) leaves. Its own record lists doubts.", "r²SCAN": 20.7}]}, {"quantity": "the frozen removal energy, in eV", "methods_and_checks": ["In VASP, on few k-points. The energy to take the kicked atoms far away with every atom frozen, theirs and the slab's, as single points on the r²SCAN structure. The slab and the free atoms are each neutral, and each the lowest that a few starting spins led to. The other methods start from r²SCAN's electronic states, and only rVV10 has long-range dispersion. Nothing relaxes, so it's more than a desorption energy. It can't be measured."], "members": [{"member": "Cl from atom 123, with 3 bonds to Hf", "note": "Its own record lists doubts.", "r²SCAN": 5.51, "r²SCAN+rVV10": 5.63, "PBEsol": 5.58, "RPBE": 5.03, "HSE06": 5.41}, {"member": "Hf from atom 105, with 7 bonds to Cl and O", "note": "Its own record lists doubts.", "r²SCAN": 24.94, "r²SCAN+rVV10": 25.27, "PBEsol": 24.84, "RPBE": 22.47, "HSE06": 25.07}, {"member": "HfCl from atom 105, with 8 bonds to Hf and O", "note": "Its own record lists doubts.", "r²SCAN": 24.11, "r²SCAN+rVV10": 24.59, "PBEsol": 23.85, "RPBE": 21.18, "HSE06": 24.29}], "agreement": {"margin": 0.1, "all methods": {"on_each_member's_sign": {"agree": 3, "disagree": 0}, "on_each_pair's_order": {"agree": 3, "disagree": 0}}, "r²SCAN+rVV10 against r²SCAN": {"on_each_member's_sign": {"agree": 3, "disagree": 0}, "on_each_pair's_order": {"agree": 3, "disagree": 0}, "mean_difference": 0.31, "mean_absolute_difference_as_percent_of_the_mean_size": 1.7, "mean_absolute_difference_in_changes_between_members_as_percent_of_their_mean_size": 1.9}, "PBEsol against r²SCAN": {"on_each_member's_sign": {"agree": 3, "disagree": 0}, "on_each_pair's_order": {"agree": 3, "disagree": 0}, "mean_difference": -0.0967, "mean_absolute_difference_as_percent_of_the_mean_size": 0.8, "mean_absolute_difference_in_changes_between_members_as_percent_of_their_mean_size": 1.7}, "RPBE against r²SCAN": {"on_each_member's_sign": {"agree": 3, "disagree": 0}, "on_each_pair's_order": {"agree": 3, "disagree": 0}, "mean_difference": -1.96, "mean_absolute_difference_as_percent_of_the_mean_size": 10.8, "mean_absolute_difference_in_changes_between_members_as_percent_of_their_mean_size": 12.6}, "HSE06 against r²SCAN": {"on_each_member's_sign": {"agree": 3, "disagree": 0}, "on_each_pair's_order": {"agree": 3, "disagree": 0}, "mean_difference": 0.07, "mean_absolute_difference_as_percent_of_the_mean_size": 0.8, "mean_absolute_difference_in_changes_between_members_as_percent_of_their_mean_size": 1.4}}}]}